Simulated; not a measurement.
{"fragment": "AlH(CH3)2", "formula": "AlC2H7", "covered_by": "acac*, 5 in the cell, or 2.5 a nm²", "abbreviations": {"acac": "acetylacetonate, C5H7O2"}, "face": "Al₃Sc(111)", "about": "Part of a network of reactions for the thermal atomic layer deposition of Al3Sc on itself. The slab was cut from the crystal at rev-vdW-DF2's lattice (a = 4.094 Å), and is 7.3 Å thick, with its lowest 50% of atoms held and Al and Sc outermost. In rev-vdW-DF2 it had the lowest surface energy of 9 endings of 5 low-index faces that aren't polar, each in its smallest cell, at chemical potentials midway between those of the film's equilibria with its two neighbouring solids. In rev-vdW-DF2's tests of this slab with Cl, CO and an adatom, a finer k-mesh than the energies' moved an energy of adsorption by up to 0.03 eV (2.3%), a wider cell (where the site was the same) by 0.04 eV (2.8%), and more held layers by 0.11 eV (7.6%), where the percentages are of those energies' mean size.", "method": "Plane-wave PAW DFT in our DFT code. rev-vdW-DF2 made the structures and vibrations, from starts that learned potentials proposed, and r²SCAN+rVV10, optB88-vdW and RPBE are single points on those structures. optB88-vdW is close kin to rev-vdW-DF2, so their agreement shows little. RPBE has no dispersion, so it binds large fragments too weakly, to the slab and to each other. A star marks what is adsorbed. Energies are electronic, with no zero-point energy unless they say so. PET-MAD ran with D3 dispersion. The slab is Al84Sc28, with its lowest 56 atoms held, in a cell of 2.03 nm² by 27.5 Å, with a dipole correction. Its k-mesh is 2×2 shifted for structures and 2×2 shifted for energies, which are extrapolated from a Gaussian smearing of 0.2 eV. Each energy had a search for lower electronic states. rev-vdW-DF2's also tested for a magnet, and the other methods have spin only where it found one. In a bond or a structure the slab's atoms are marked (s) and the layer's (l), and z is from the slab's highest atom under the layer alone. Atoms count as bonded within 1.22 times the sum of their covalent radii plus 0.1 Å, and hollows of different stacking aren't told apart. Wavenumbers are with the slab held still, so by the reduced mass the stretch of a bond to one of its atoms is too low, by up to about half where that atom is much the lighter. The layer is held still too, so the stretch of a heavy atom's bond to one of its light atoms can be several times too low. The layer's copies are spectators, and whatever the equation names is added to them. Every structure has that same count, which stay whole on the slab but are arranged anew, and its energy is taken against the layer alone, as its own search arranged it, which needn't be the lowest way. What is added can squeeze the spectators into the rest of a small cell, which can cost more than on a wide face at this coverage. Only a metal atom that is added, bare or in a complex, may bond to spectators, and not if one of its ligands is their like. Any other bond to one counts as another species, and so as another step. Whether such a layer would form, or last at a process's temperature, isn't tested here.", "the_layer_alone_in_rev-vdW-DF2": {"copies_by_their_bonds": {"C to 1 Al; O to 1 Al and 1 Sc (×2)": 3, "C to 1 Al; O to 1 Al and 1 Sc; O to 2 Al and 1 Sc": 1, "O to 1 Al and 1 Sc; O to 1 Sc": 1}}, "known_errors": ["Against 9 binding energies of H, O and small molecules on Ru, Rh and Ir, derived from measurements, the mean absolute error was 0.33 eV (29% of the mean size) in rev-vdW-DF2, 0.49 (43%) in r²SCAN+rVV10, 0.33 (29%) in optB88-vdW and 0.29 (25%) in RPBE. In rev-vdW-DF2, all of them were too strong. RPBE's error is mostly that of NH₃ and two alkanes, which it binds too weakly or not at all. In rev-vdW-DF2, 7 differences between them of over 0.2 eV (0.61 on average) were 25% off, and 100% had the right sign. So rev-vdW-DF2 missed our pass mark (0.2 eV and 25%, with differences under 50% off and 85% right in sign). Trends between faces are barely tested. No measured case had a halogen, a precursor or a large ligand, or was on Mo or a compound.", "In all 26 whole reactions that were checked against tabulated enthalpies (of metal halides, carbonyls and RuO₄), all four methods put the way from the gaseous precursor to the film too far uphill, by a mean 1.6 to 1.9 eV a molecule (47% to 57% of the mean size). Their spread doesn't show this error, and how it's shared among the steps is unknown.", "That check is of clean faces. Among spectators only two values were checked, water's binding among O on Ru and CO's barrier to burning among O on Rh (with 0.44 of a layer, against the measured 0.5), and the mean absolute error was 0.18 eV (20% of the mean size) in rev-vdW-DF2, 0.33 (37%) in r²SCAN+rVV10, 0.18 (21%) in optB88-vdW and 0.27 (30%) in RPBE. These are too few for a pass.", "A lower arrangement may exist. A fragment that is no step's reactant has seldom had such a start.", "Of 161 random states and tops on covered faces, a search twice as long from another seed found one lower by over 0.1 eV for 29 (18%), by 1.12 eV at most, and only a higher one for 25. It found one for 1 of the 2 that had none.", "In 14 random cases with no spin in the narrower cells, VASP's r²SCAN+rVV10 gave the saddles' heights over their two ends within 0.008 eV of this program's on average (1.0% of their mean size), and 0.04 eV at worst."], "search": "The learned potential PET-MAD relaxed 56 starts, and then 32 changes to the lowest. The starts brought the free molecule down onto the layer or into a hole in it, or took its poses from the clean face, so a lower form may lie behind a barrier. Some were set aside, as a spectator broke up (3 starts). Another learned potential relaxed the lowest again. DFT relaxed 6 of the proposed structures. The given state is from one that was taken from the path of a step.", "reaction": "AlH(CH3)2(g) → AlH(CH3)2*", "its_energy_eV": {"covered": {"rev-vdW-DF2": -1.37, "r²SCAN+rVV10": -1.27, "optB88-vdW": -1.44, "RPBE": -0.65, "range": "0.79 eV, 67% of their mean size (0.17 eV without RPBE)", "signs": "agree"}, "clean": {"rev-vdW-DF2": -1.62, "r²SCAN+rVV10": -1.81, "optB88-vdW": -1.59, "RPBE": -0.89}}, "rise_from_the_clean_face_eV": {"rev-vdW-DF2": 0.25, "r²SCAN+rVV10": 0.54, "optB88-vdW": 0.15, "RPBE": 0.24, "range": "0.39 eV, 132% of their mean size (0.39 eV without RPBE)", "signs": "agree"}, "entrance": "PET-MAD pressed the molecule through the layer onto the slab and lifted it off in several ways, and DFT relaxed only the highest point of the lowest one or two, with the height of its centre held and springs that keep its bonds from stretching far, which can raise it. A point whose layer then moved by over 0.8 Å is passed over, so the easiest way in may be lower. It lay 5.3 Å from the slab, and at -0.18 eV against the free molecule in rev-vdW-DF2. So no clear barrier over the gas was seen, but the potential may hide one further in. The layer moved by up to 0.7 Å in that relaxation, so a point further in may lie higher.", "in_rev-vdW-DF2": {"bonded": "Al to 2 Al and 1 Sc; H to 1 Sc", "bonded_on_the_clean_face": "Al to 2 Al and 1 Sc; C to 1 Sc; H to 1 Al and 1 Sc", "bonds_to_the_slab_Å": {"Al1–Al(s)": [2.84, 3.08], "Al1–Sc(s)": [2.95], "H10–Sc(s)": [2.0]}, "own_bonds_Å": {"Al1–C2": 1.99, "Al1–C6": 2.01, "Al1–H10": 1.69}, "bader_charge_e": "not given, as its basins were doubtful", "work_function_eV": {"the_layer_alone": 3.25, "with_it": 3.26}, "wavenumbers_cm-1": "56 99 115 131 150 157 193 214 227 504 540 567 604 625 640 699 1085 1148 1165 1391 1397 1398 1410 1482 2891 2907 2965 2981 2989 3020", "to_the_nearest_spectators_Å": ["H5–H(l) 2.13", "H9–H(l) 2.27", "H7–H(l) 2.52"], "structure_Å": "Al1 0.00 0.00 2.12; C2 -1.04 1.12 3.39; H3 -1.05 2.18 3.11; H4 -0.59 1.02 4.39; H5 -2.09 0.79 3.47; C6 0.44 -1.77 2.97; H7 1.35 -2.28 2.60; H8 0.57 -1.61 4.06; H9 -0.38 -2.49 2.84; H10 1.34 0.89 1.59; Sc(s) 1.22 0.95 -0.40; Al(s) 0.65 -1.85 -0.26; Al(s) -1.51 -0.01 -0.29; H(l) -3.66 2.22 3.34; H(l) -2.28 -2.01 3.99; H(l) 2.75 -4.37 2.50"}, "notes": ["Some of the clean face's values are from a cell of another width."], "doubts": ["Some of these results are doubtful; see the notes after them."], "notes_on_the_results": {"doubts": ["In rev-vdW-DF2 1 of 6 starts of AlH(CH3)2* on the clean face didn't stay as they were. The lowest of those became Al(CH3)2* + H*, 0.02 eV below the given state, which may be short-lived."]}, "run_times": ["a search for a fragment's layers with the learned potential PET-MAD (252 atoms): 11,792 s on 16 vCPUs (AMD EPYC).", "anneals by molecular dynamics, and relaxations with a learned potential, and not DFT (182 atoms): 120 s on one shared H100.", "relaxations with a learned potential, and not DFT, 2 runs (182 to 192 atoms): 3 s each on one shared H100.", "rev-vdW-DF2 relaxation of a slab in our DFT code, 10 runs (182 to 192 atoms): 227 to 813 s each on 16 vCPUs (AMD EPYC, Intel Xeon).", "rev-vdW-DF2 single point on a slab in our DFT code, with a search for lower electronic states, 6 runs (182 to 192 atoms): 51 to 464 s each on 16 vCPUs (AMD EPYC, Intel Xeon).", "a search for a fragment's poses with the learned potential PET-MAD (122 atoms): 1,360 s on 16 vCPUs (AMD EPYC).", "a search for a fragment's poses among spectators with the learned potential PET-MAD (192 atoms): 3,132 s on 16 vCPUs (Intel Xeon).", "r²SCAN+rVV10 single point on a slab in our DFT code, with a search for lower electronic states, 4 runs (182 to 192 atoms): 162 to 341 s each on 16 vCPUs (AMD EPYC, Intel Xeon).", "optB88-vdW single point on a slab in our DFT code, with a search for lower electronic states, 4 runs (182 to 192 atoms): 62 to 94 s each on 16 vCPUs (AMD EPYC, Intel Xeon).", "RPBE single point on a slab in our DFT code, with a search for lower electronic states, 4 runs (182 to 192 atoms): 36 to 56 s each on 16 vCPUs (AMD EPYC).", "rev-vdW-DF2 force constants of an adsorbate by finite differences in our DFT code, 2 runs (192 atoms): 1,181 to 1,227 s each on 16 vCPUs (Intel Xeon).", "rev-vdW-DF2 relaxation with a molecule's height held in our DFT code, with the learned potential PET-MAD choosing the steps, 2 runs (192 atoms): 193 to 551 s each on 16 vCPUs (AMD EPYC, Intel Xeon)."]}